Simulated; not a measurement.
{"defect": "interstitial C", "place": "1.3 Å into the amorphous SiO₂ from interface 2, Si₃N₄ under SiO₂", "stack": "SiO₂ on Si₃N₄", "series": ["an interstitial at one place by the interface (at atom O250) in a stack of SiO₂ on Si₃N₄, by its element"], "model": "The clean cell has 264 atoms and is 11.3 × 11.3 Å in the plane. It repeats 14 Å of amorphous Si₃N₄ and 12 Å of amorphous SiO₂, with no vacuum. The two glasses are one small, fully bonded network, of about 2.8 g/cm³ in the nitride and 2.3 in the oxide. 7% of the nitride's atoms are H, which its band edges and permittivity leave out. The cell is one of 48 networks that were annealed by switching bonds under a model of springs, with 11 H atoms on chosen sorts of site. The learned potential PET-MAD relaxed the lowest, and r²SCAN chose among eight for a low energy, a clean gap and a usual density. The cell was aged until 47 anneals and pushes with PET-MAD proposed nothing that r²SCAN put 0.01 eV lower. r²SCAN then relaxed its atoms and its period. A real interface has many local structures, and this is only one.", "method": "Plane-wave PAW DFT in our DFT code, with waves that fade out about a cutoff of 510 eV and end at 561, the one k-point (¼, ¼, ¼) and 0.01 eV of Gaussian smearing. The meta-GGA r²SCAN and the screened hybrid HSE06 each relaxed all the atoms, at a fixed lattice. The learned potential PET-MAD, which knows no charge, relaxed 78 starts near this site and proposed 26 forms. Rough neutral single points, and then the relaxed states' orbitals, suggested which charges could be stable with the Fermi level between about -1.6 and 5.1 eV on HSE06's scale below. No charge past ±4 was tried, nor past ±2 in a cell that differs from the clean one only by an O atom or an added H. r²SCAN relaxed the likeliest forms, and some that were built by rule, with the charge +4, +3, +2, +1, 0, −1 or −2. In each charge that it held, it also relaxed any new form among the lowest two that another learned potential found from those forms and 32 or more distortions. That search had two rounds, whose starts and forms are counted together, repeats included. The second had more and other distortions, and handed up to twice as many forms to r²SCAN. HSE06 relaxed the lowest of them and further starts, with the charge +2, +1, 0, −1 or −2. Each charge's lowest state was then solved again, in every functional, with a free spin and a search for lower electronic states. A charge counts only if it stays at the defect. Its periodic images are removed by this study's own solution of Komsa and Pasquarello's model, with a Gaussian charge and a fitted dipole between layers of calculated permittivity, lined up at the far atoms. As a check, HSE06 relaxed each state again in a cell of twice the area, without that search. A layer's band edges are calculated apart, in the same functional on a k-mesh, and lined up by the potential at its inner atoms. They are the bulk material's, and lack a thin layer's confinement, though a monolayer's are those of the lone sheet. A crystal's have r²SCAN's shift from spin–orbit coupling, which nothing else has, and a glass's lie in the tails of its bands. No energy has vibrations or temperature.", "known_errors": "Against 10 measured levels of dangling bonds at Si and SiC under SiO₂, HSE06 was 0.58 eV off on average (28% of the gap). That failed our check, as it did no better between like cases than predicting no change. On Si its +1/0 levels were on average 0.31 eV too low (28%), and its 0/−1 levels 0.13 eV too high (12%). On SiC those of a C adatom over a second-layer C, which may not be the measured centre, were 2.01 eV too high (62%). Against 46 measured levels of main-group defects in bulk crystals, placed in the middle of such stacks' channels, HSE06 gave a value for 43, and was 0.13 eV off on average (7% of the gap). That missed our marks, but beat predicting no change between like cases. Against 24 measured levels of transition metals placed likewise, HSE06 was 0.18 eV off on average (13% of the gap). That passed our check. Against 9 measured levels in insulators, which are less surely assigned, HSE06 gave a value for 7, and was 0.54 eV off on average (8% of the insulator's calculated gap), mostly too low. That missed our marks, but beat predicting no change between like cases. Against 36 measured valence offsets at insulators, HSE06 was 0.73 eV off on average (36% of their size), mostly too low. That missed our marks, but beat predicting no change between like cases. HSE06's isotropic hyperfine couplings were a median of 22% from 9 measured ones. That missed our marks, but beat predicting no change between like cases. This stack's HSE06 barrier for holes from amorphous Si₃N₄ into amorphous SiO₂, as a mean over its interfaces, is 0.28 eV (11%) under one laboratory's measurement. At the nitride's K centre (a dangling bond on Si with three N behind it), HSE06 had the neutral's spin on that Si, as measured, at 6 of 6 sites, and the measured negative U at 2 of 6 sites (with no value at 1). The mean of its two levels was 1.22 eV too low (27% of the gap). This is no independent check. A 4×4 k-mesh moved r²SCAN's formation energies of seven defects by up to 0.03 eV (about 1%) in a stack on Si that is 12 Å wide, and a Si vacancy's by 0.18 eV (about 5%) in one of 11 Å. The search for forms had one round unless the method says two, and it can miss a lower one, above all in a glass. After one round, a harder search put some charge over 0.1 eV lower in r²SCAN in 18 of 70 random defects, by 0.55 eV on average (19% of those formation energies) and up to 1.3. After two, a third round did so in 8 of 50 others, by 0.47 eV on average (23% of those formation energies) and up to 1.0. A state with fewer than two unpaired electrons had our DFT code's light search for lower electronic states, and its standard one lowered none of 180 such states. In 139 defects, VASP's r²SCAN levels on the same structures differed by 0.02 eV on average (0.8% of the first layer's HSE06 gap).", "notes": ["In HSE06's charge 0 one of the stack's own H atoms has left its bond (Si92–H93), which makes another defect. Its energy and levels include that reaction.", "The defect may have further levels in its own layer's wider gap, since a charge whose orbital lies in the bands of amorphous Si₃N₄ can't be kept on it here.", "In charge +2 it lies 1.2 Å into the amorphous Si₃N₄ from interface 2, Si₃N₄ under SiO₂.", "In charge +1 it lies 1.3 Å into the amorphous Si₃N₄ from interface 2, Si₃N₄ under SiO₂.", "At a level outside the gap of amorphous Si₃N₄, one of the two charges would in time give its carrier to those bands. It stays at the defect here, since this thin cell's gap is wider or its own atoms hold it."], "conventions": "Edges, levels and orbitals count from each functional's own valence edge of amorphous Si₃N₄, where that layer comes nearest to the defect. A formation energy has the Fermi level there, and exchanges atoms with graphite. A solid element has its r²SCAN structure, a dense k-mesh, and no spin unless it's Cr, Mn, Fe, Co or Ni. Atoms keep their numbers in the clean stack. The near atoms' places count from the defect's centre, with z across the layers. Each is at its periodic image nearest that, so a bond may cross the cell's edge. An IAO charge is an atom's charge in our DFT code's intrinsic atomic orbitals. A distortion includes any shift of whole layers against each other, which so small a cell can exaggerate.", "band_edges_eV": {"HSE06": {"amorphous Si₃N₄": {"valence": 0.0, "conduction": 4.44}, "amorphous SiO₂": {"valence": -2.34, "conduction": 5.13}}, "HISS": {"amorphous Si₃N₄": {"valence": 0.0, "conduction": 5.27}, "amorphous SiO₂": {"valence": -2.55, "conduction": 5.99}}, "TASK": {"amorphous Si₃N₄": {"valence": 0.0, "conduction": 4.51}, "amorphous SiO₂": {"valence": -2.29, "conduction": 6.21}}, "r²SCAN": {"amorphous Si₃N₄": {"valence": 0.0, "conduction": 3.55}, "amorphous SiO₂": {"valence": -2.11, "conduction": 4.25}}}, "lowest held charges as the Fermi level rises through the gap of amorphous Si₃N₄": {"HSE06": ["0", "−1", "−2"], "HISS": ["+2", "0", "−1", "−2"], "TASK": ["0", "−1", "−2"], "r²SCAN": ["0", "−1", "−2"]}, "charge_transition_levels": [{"charges": "+2/+1", "eV": {"HSE06": 0.51, "HISS": 0.81, "TASK": 0.05, "r²SCAN": -0.13}, "against amorphous Si₃N₄": {"in the gap": ["HSE06", "HISS", "TASK"], "under the valence edge": ["r²SCAN"]}, "in_HSE06": {"both_charges_can_be_the_lowest": false, "mass_weighted_distortion_angstrom_root_u": 12.3, "note": "The two charges differ in their bonds, so the distortion and any relaxation energy include that rebonding, which may have a barrier.", "from the edges of amorphous Si₃N₄, eV": {"over_valence": 0.51, "under_conduction": 3.94}, "from the edges of amorphous SiO₂, eV": {"over_valence": 2.84, "under_conduction": 4.63}, "at the fixed atoms of charge +2": {"vertical_level_eV": 2.15, "relaxation_energy_eV": 1.64}, "at the fixed atoms of charge +1": {"vertical_level_eV": -0.53}, "eV in a cell of twice the area": 0.58}}, {"charges": "+2/0", "eV": {"HSE06": -0.04, "HISS": 0.32, "TASK": -0.75, "r²SCAN": -0.67}, "against amorphous Si₃N₄": {"under the valence edge": ["HSE06", "TASK", "r²SCAN"], "in the gap": ["HISS"]}, "in_HSE06": {"both_charges_can_be_the_lowest": true, "mass_weighted_distortion_angstrom_root_u": 22.6, "note": "The two charges differ in their bonds, so the distortion and any relaxation energy include that rebonding, which may have a barrier.", "from the edges of amorphous Si₃N₄, eV": {"over_valence": -0.04, "under_conduction": 4.48}, "from the edges of amorphous SiO₂, eV": {"over_valence": 2.3, "under_conduction": 5.17}, "eV in a cell of twice the area": 0.08}}, {"charges": "+1/0", "eV": {"HSE06": -0.58, "HISS": -0.17, "TASK": -1.55, "r²SCAN": -1.22}, "against amorphous Si₃N₄": {"under the valence edge": ["HSE06", "HISS", "TASK", "r²SCAN"]}, "in_HSE06": {"both_charges_can_be_the_lowest": false, "mass_weighted_distortion_angstrom_root_u": 18.5, "note": "The two charges differ in their bonds, so the distortion and any relaxation energy include that rebonding, which may have a barrier.", "from the edges of amorphous Si₃N₄, eV": {"over_valence": -0.58, "under_conduction": 5.03}, "from the edges of amorphous SiO₂, eV": {"over_valence": 1.75, "under_conduction": 5.72}, "at the fixed atoms of charge +1": {"vertical_level_eV": 3.12, "relaxation_energy_eV": 3.7}, "eV in a cell of twice the area": -0.42}}, {"charges": "0/−1", "eV": {"HSE06": 2.68, "HISS": 3.09, "TASK": 2.03, "r²SCAN": 1.86}, "against amorphous Si₃N₄": {"in the gap": ["HSE06", "HISS", "TASK", "r²SCAN"]}, "in_HSE06": {"both_charges_can_be_the_lowest": true, "mass_weighted_distortion_angstrom_root_u": 7.0, "note": "The two charges differ in their bonds, so the distortion and any relaxation energy include that rebonding, which may have a barrier.", "from the edges of amorphous Si₃N₄, eV": {"over_valence": 2.68, "under_conduction": 1.76}, "from the edges of amorphous SiO₂, eV": {"over_valence": 5.02, "under_conduction": 2.45}, "at the fixed atoms of charge −1": {"vertical_level_eV": 0.23, "relaxation_energy_eV": 2.45}, "eV in a cell of twice the area": 2.69}}, {"charges": "−1/−2", "eV": {"HSE06": 3.77, "HISS": 4.4, "TASK": 3.34, "r²SCAN": 3.13}, "against amorphous Si₃N₄": {"in the gap": ["HSE06", "HISS", "TASK", "r²SCAN"]}, "in_HSE06": {"both_charges_can_be_the_lowest": true, "mass_weighted_distortion_angstrom_root_u": 1.4, "from the edges of amorphous Si₃N₄, eV": {"over_valence": 3.77, "under_conduction": 0.67}, "from the edges of amorphous SiO₂, eV": {"over_valence": 6.11, "under_conduction": 1.36}, "at the fixed atoms of charge −2": {"vertical_level_eV": 2.64, "relaxation_energy_eV": 1.14}, "eV in a cell of twice the area": 3.8}}], "U = E(q+1) + E(q−1) − 2E(q), in eV, by q": {"+1": {"HSE06": -1.09, "HISS": -0.98, "TASK": -1.6, "r²SCAN": -1.09}, "0": {"HSE06": 3.27, "HISS": 3.26, "TASK": 3.58, "r²SCAN": 3.07}, "−1": {"HSE06": 1.09, "HISS": 1.31, "TASK": 1.32, "r²SCAN": 1.28}}, "charge_states": [{"charge": "+2", "formation_energy_eV": {"HSE06": 2.74, "HISS": 2.11, "r²SCAN": 4.03}, "in_HSE06": {"net_spin_moment_mu_B": 0, "atoms": [{"atom": "C265", "bonds_angstrom": {"O260": 1.29, "N57": 1.306, "Si132": 1.946}, "bond_angles_degrees": [102.7, 116.3, 138.1], "iao_charge": 0.23}, {"atom": "N57", "bonds_angstrom": {"C265": 1.306, "Si158": 1.743, "Si177": 1.758}, "bond_angles_degrees": [117.8, 120.2, 121.7], "iao_charge": -0.77, "iao_charge_in_the_clean_stack": -1.12}, {"atom": "Si132", "bonds_angstrom": {"O250": 1.604, "N29": 1.701, "N22": 1.795, "C265": 1.946}, "bond_angles_degrees": [102.9, 105.6, 106.0, 112.1, 114.8, 114.9], "iao_charge": 1.49, "iao_charge_in_the_clean_stack": 1.58}, {"atom": "Si101", "bonds_angstrom": {"O208": 1.597, "O263": 1.605, "N71": 1.713, "N46": 1.913}, "bond_angles_degrees": [98.6, 102.8, 108.0, 109.7, 111.6, 123.6], "iao_charge": 1.65, "iao_charge_in_the_clean_stack": 1.71}, {"atom": "O260", "bonds_angstrom": {"C265": 1.29, "Si92": 1.692}, "bond_angles_degrees": [145.6], "iao_charge": -0.5, "iao_charge_in_the_clean_stack": -0.9}], "new_bonds_angstrom": {"N46–Si101": 1.91, "N57–C265": 1.31, "Si132–C265": 1.95, "O260–C265": 1.29}, "broken_bonds_angstrom": {"N57–Si132": 2.57, "Si101–O260": 3.79}, "largest_move_of_a_host_atom_angstrom": {"within 5 Å": 1.19, "beyond": 0.48}, "localised_orbitals": [{"eV": 1.59, "spin": "both", "filling": 0.0, "share_on_the_near_atoms": 0.9, "largest_shares": {"C265": 0.46, "O260": 0.13, "N57": 0.11}}], "included_correction_for_periodic_images_eV": 0.6, "near_atoms_angstrom": {"O215": [0.32, 0.59, -0.37], "Si130": [-0.86, 1.57, 0.13], "Si187": [1.05, -0.28, -1.56], "H93": [0.79, -1.8, 0.66], "O224": [-0.02, -1.44, -1.93], "O198": [-2.13, 0.82, 0.81], "Si92": [0.58, -1.29, 1.99], "O203": [2.27, -1.13, -0.9], "O260": [1.64, 0.02, 2.16], "N37": [-0.83, -0.63, 2.63], "O250": [-0.43, 2.53, 1.39], "O216": [-1.15, 2.53, -1.13], "O218": [1.64, 0.67, -2.75], "C265": [1.76, 1.25, 2.54], "O231": [3.74, 0.77, -0.2], "Si137": [3.73, -0.9, -0.28], "Si132": [0.75, 2.91, 2.41], "O263": [3.84, -1.92, 1.01], "N57": [2.54, 1.47, 3.56], "N29": [1.65, 4.14, 1.65], "N22": [0.22, 3.29, 4.08], "N71": [3.19, -2.87, 3.46], "Si158": [2.15, 0.68, 5.07], "Si101": [4.45, -2.5, 2.37], "Si177": [4.03, 2.39, 3.41], "O208": [5.23, -1.32, 3.11], "N46": [-5.46, -3.82, 2.42]}}, "change of HSE06's formation energy in a cell of twice the area, eV": -0.14, "higher_forms_without_the_electronic_search": {"HSE06": [{"eV_higher": 0.09, "net_spin_moment_mu_B": 0, "new_bonds_angstrom": {"N46–Si101": 1.91, "N57–C265": 1.47, "O260–C265": 1.28}, "broken_bonds_angstrom": {"Si101–O260": 3.32}}], "r²SCAN": [{"eV_higher": 0.05, "net_spin_moment_mu_B": 0, "new_bonds_angstrom": {"N46–Si101": 1.92, "N57–C265": 1.5, "O260–C265": 1.28}, "broken_bonds_angstrom": {"Si101–O260": 3.29}}, {"eV_higher": 0.12, "net_spin_moment_mu_B": 0, "new_bonds_angstrom": {"N57–C265": 1.42, "Si101–C265": 2.02, "O260–C265": 1.26}, "broken_bonds_angstrom": {"Si101–O260": 2.62}}, {"eV_higher": 0.28, "net_spin_moment_mu_B": 0, "new_bonds_angstrom": {"N20–C265": 1.53, "N57–C265": 1.27, "Si132–C265": 1.9}, "broken_bonds_angstrom": {"N57–Si132": 2.72}}, {"eV_higher": 0.74, "net_spin_moment_mu_B": 0, "new_bonds_angstrom": {"N18–Si177": 2.03, "N57–C265": 1.28, "O260–C265": 1.61}, "broken_bonds_angstrom": {"N57–Si177": 3.4}}, {"eV_higher": 1.71, "net_spin_moment_mu_B": 0, "new_bonds_angstrom": {"Si130–C265": 1.92, "O215–C265": 1.2}, "broken_bonds_angstrom": {"Si130–O215": 2.7}}]}}, {"charge": "+1", "formation_energy_eV": {"HSE06": 3.25, "HISS": 2.92, "r²SCAN": 3.9}, "in_HSE06": {"net_spin_moment_mu_B": 1, "atoms": [{"atom": "C265", "bonds_angstrom": {"O260": 1.318, "N57": 1.474, "Si92": 1.886}, "bond_angles_degrees": [109.8, 110.7, 138.6], "iao_charge": -0.05}, {"atom": "Si92", "bonds_angstrom": {"H93": 1.463, "N37": 1.687, "N3": 1.834, "C265": 1.886}, "bond_angles_degrees": [89.0, 99.4, 102.8, 110.7, 124.9, 133.3], "iao_charge": 1.13, "iao_charge_in_the_clean_stack": 1.37}, {"atom": "O260", "bonds_angstrom": {"C265": 1.318, "Si101": 1.692}, "bond_angles_degrees": [126.2], "iao_charge": -0.58, "iao_charge_in_the_clean_stack": -0.9}], "new_bonds_angstrom": {"N57–C265": 1.47, "Si92–C265": 1.89, "O260–C265": 1.32}, "broken_bonds_angstrom": {"Si92–O260": 2.64}, "largest_move_of_a_host_atom_angstrom": {"within 5 Å": 1.27, "beyond": 0.28}, "hirshfeld_spins": {"C265": 0.5, "O260": 0.15, "Si92": 0.08}, "hyperfine_couplings_MHz": [{"atom": "C265", "isotope": "C-13", "isotropic": 120.9, "principal_values": [52.5, 53.9, 256.3]}, {"atom": "O260", "isotope": "O-17", "isotropic": -20.7, "principal_values": [-69.9, 3.5, 4.2]}, {"atom": "Si132", "isotope": "Si-29", "isotropic": -31.7, "principal_values": [-37.2, -29.2, -28.7]}, {"atom": "Si158", "isotope": "Si-29", "isotropic": -18.5, "principal_values": [-21.1, -17.4, -16.9]}], "localised_orbitals": [{"eV": -0.11, "spin": "up", "filling": 1.0, "share_on_the_near_atoms": 0.9, "largest_shares": {"C265": 0.47, "O260": 0.17}}, {"eV": 2.67, "spin": "down", "filling": 0.0, "share_on_the_near_atoms": 0.89, "largest_shares": {"C265": 0.44, "O260": 0.11, "Si92": 0.1}}], "included_correction_for_periodic_images_eV": 0.13, "near_atoms_angstrom": {"O215": [0.38, 0.5, -0.41], "Si130": [-0.63, 1.53, 0.3], "Si187": [1.09, -0.32, -1.63], "H93": [1.18, -1.62, 1.02], "O198": [-2.02, 0.94, 0.91], "O224": [0.0, -1.46, -2.02], "Si92": [0.76, -1.14, 2.33], "O250": [0.06, 2.13, 1.66], "O203": [2.32, -1.19, -1.05], "N37": [-0.79, -0.58, 2.69], "O216": [-0.87, 2.67, -0.83], "C265": [2.03, 0.23, 2.58], "O218": [1.72, 0.66, -2.79], "O260": [3.21, -0.18, 2.17], "Si137": [3.77, -0.97, -0.44], "O231": [3.85, 0.71, -0.39], "Si132": [0.98, 2.88, 2.72], "N57": [2.15, 1.51, 3.3], "N3": [0.38, -2.69, 3.23], "Si101": [3.85, -1.74, 2.33]}}, "change of HSE06's formation energy in a cell of twice the area, eV": -0.06, "higher_forms_without_the_electronic_search": {"r²SCAN": [{"eV_higher": 0.07, "net_spin_moment_mu_B": 1, "new_bonds_angstrom": {"N57–C265": 1.51, "Si101–C265": 1.91, "O260–C265": 1.35}, "broken_bonds_angstrom": {"Si101–O260": 2.54}}, {"eV_higher": 0.4, "net_spin_moment_mu_B": 1, "new_bonds_angstrom": {"N46–Si101": 1.91, "N57–C265": 1.38, "Si132–C265": 1.84, "O260–C265": 1.38}, "broken_bonds_angstrom": {"N57–Si132": 2.45, "Si101–O260": 3.59}}, {"eV_higher": 0.66, "net_spin_moment_mu_B": 1, "new_bonds_angstrom": {"N20–C265": 1.58, "N57–C265": 1.35, "Si132–C265": 1.83}, "broken_bonds_angstrom": {"N57–Si132": 2.75}}, {"eV_higher": 1.14, "net_spin_moment_mu_B": 1, "new_bonds_angstrom": {"N46–Si101": 1.93, "N57–C265": 1.62, "O260–C265": 1.4}, "broken_bonds_angstrom": {"Si101–O260": 3.12}}]}}, {"charge": "0", "formation_energy_eV": {"HSE06": 2.66, "HISS": 2.75, "r²SCAN": 2.69}, "in_HSE06": {"net_spin_moment_mu_B": 0, "atoms": [{"atom": "C265", "bonds_angstrom": {"H93": 1.088, "O215": 1.416, "Si130": 1.827, "Si92": 1.851}, "bond_angles_degrees": [88.5, 101.9, 114.9, 115.0, 116.0, 116.9], "iao_charge": -0.59}, {"atom": "N3", "bonds_angstrom": {"Si172": 1.61, "Si97": 1.641}, "bond_angles_degrees": [138.4], "iao_charge": -1.18, "iao_charge_in_the_clean_stack": -1.11}, {"atom": "Si92", "bonds_angstrom": {"O260": 1.595, "N37": 1.661, "C265": 1.851, "O250": 1.9}, "bond_angles_degrees": [84.2, 99.9, 110.9, 114.1, 118.7, 121.4], "iao_charge": 1.55, "iao_charge_in_the_clean_stack": 1.37}, {"atom": "H93", "bonds_angstrom": {"C265": 1.088}, "iao_charge": 0.2, "iao_charge_in_the_clean_stack": -0.14}, {"atom": "Si130", "bonds_angstrom": {"O198": 1.597, "O216": 1.602, "O250": 1.765, "C265": 1.827}, "bond_angles_degrees": [88.9, 106.4, 109.9, 113.7, 114.1, 119.5], "iao_charge": 1.69, "iao_charge_in_the_clean_stack": 1.83}, {"atom": "O215", "bonds_angstrom": {"C265": 1.416, "Si187": 1.61}, "bond_angles_degrees": [117.6], "iao_charge": -0.67, "iao_charge_in_the_clean_stack": -0.92}], "new_bonds_angstrom": {"Si92–O250": 1.9, "Si92–C265": 1.85, "H93–C265": 1.09, "Si130–C265": 1.83, "O215–C265": 1.42}, "broken_bonds_angstrom": {"N3–Si92": 3.97, "Si92–H93": 2.51, "Si130–O215": 2.53}, "largest_move_of_a_host_atom_angstrom": {"within 5 Å": 1.91, "beyond": 0.89}, "included_correction_for_periodic_images_eV": -0.01, "near_atoms_angstrom": {"C265": [0.0, 0.0, 0.0], "H93": [-0.59, -0.85, -0.33], "O215": [0.88, 0.53, -0.97], "Si130": [-0.94, 1.48, 0.51], "Si92": [0.65, -0.13, 1.73], "O250": [0.22, 1.72, 1.82], "Si187": [1.43, -0.47, -2.11], "O224": [0.23, -1.54, -2.31], "O198": [-2.31, 1.04, 1.2], "O216": [-0.94, 2.65, -0.58], "N37": [-0.51, -0.74, 2.75], "O260": [2.18, -0.46, 2.02], "O203": [2.65, -1.33, -1.53], "O231": [3.79, 0.72, -0.38], "O218": [1.95, 0.48, -3.32], "Si137": [3.82, -0.96, -0.49], "Si132": [1.04, 2.86, 2.86], "Si172": [-1.15, -2.27, 3.43], "N3": [-0.12, -3.46, 3.75], "Si97": [1.38, -3.94, 3.29]}}, "change of HSE06's formation energy in a cell of twice the area, eV": 0.1, "higher_forms_without_the_electronic_search": {"r²SCAN": [{"eV_higher": 0.11, "net_spin_moment_mu_B": 0, "new_bonds_angstrom": {"Si92–C265": 1.83, "H93–C265": 1.1, "Si130–C265": 1.86, "O215–C265": 1.41}, "broken_bonds_angstrom": {"N3–Si92": 3.76, "Si92–H93": 2.4, "Si130–O215": 2.61}}, {"eV_higher": 0.25, "net_spin_moment_mu_B": 0, "new_bonds_angstrom": {"Si92–C265": 1.93, "H93–C265": 1.1, "Si130–C265": 1.88, "O215–C265": 1.43}, "broken_bonds_angstrom": {"Si92–H93": 2.51, "Si130–O215": 2.57}}, {"eV_higher": 0.44, "net_spin_moment_mu_B": 0, "new_bonds_angstrom": {"N57–Si92": 1.96, "Si92–C265": 1.86, "H93–C265": 1.1, "Si130–C265": 1.82, "O215–C265": 1.41}, "broken_bonds_angstrom": {"N3–Si92": 4.09, "Si92–H93": 2.48, "Si130–O215": 2.62}}, {"eV_higher": 0.6, "net_spin_moment_mu_B": 0, "new_bonds_angstrom": {"Si92–O250": 1.89, "Si92–C265": 1.96, "H93–C265": 1.09, "Si130–C265": 1.83, "O198–C265": 1.41}, "broken_bonds_angstrom": {"N3–Si92": 4.05, "Si92–H93": 2.65, "Si130–O198": 2.77}}, {"eV_higher": 1.19, "net_spin_moment_mu_B": 0, "new_bonds_angstrom": {"Si92–C265": 1.92, "Si130–C265": 1.86, "O215–C265": 1.27}, "broken_bonds_angstrom": {"N3–Si92": 3.49, "Si130–O215": 2.6}}, {"eV_higher": 2.59, "net_spin_moment_mu_B": 0, "new_bonds_angstrom": {"N57–C265": 1.55, "Si92–C265": 1.85, "Si158–C265": 1.92, "O260–C265": 1.4}, "broken_bonds_angstrom": {"Si92–O260": 2.57}}]}}, {"charge": "−1", "formation_energy_eV": {"HSE06": 5.34, "HISS": 5.84, "r²SCAN": 4.55}, "in_HSE06": {"net_spin_moment_mu_B": 1, "atoms": [{"atom": "C265", "bonds_angstrom": {"O215": 1.355, "Si130": 1.795, "Si92": 1.837}, "bond_angles_degrees": [111.5, 117.3, 130.0], "iao_charge": -0.46}, {"atom": "N3", "bonds_angstrom": {"Si172": 1.617, "Si97": 1.644}, "bond_angles_degrees": [138.1], "iao_charge": -1.18, "iao_charge_in_the_clean_stack": -1.11}, {"atom": "Si92", "bonds_angstrom": {"H93": 1.476, "O260": 1.656, "N37": 1.705, "C265": 1.837}, "bond_angles_degrees": [107.6, 108.1, 108.2, 108.5, 111.7, 112.8], "iao_charge": 1.22, "iao_charge_in_the_clean_stack": 1.37}, {"atom": "Si130", "bonds_angstrom": {"O250": 1.625, "O198": 1.628, "O216": 1.636, "C265": 1.795}, "bond_angles_degrees": [105.2, 105.4, 106.6, 110.9, 112.2, 116.2], "iao_charge": 1.66, "iao_charge_in_the_clean_stack": 1.83}, {"atom": "O215", "bonds_angstrom": {"C265": 1.355, "Si187": 1.611}, "bond_angles_degrees": [124.1], "iao_charge": -0.58, "iao_charge_in_the_clean_stack": -0.92}], "new_bonds_angstrom": {"Si92–C265": 1.84, "Si130–C265": 1.8, "O215–C265": 1.35}, "broken_bonds_angstrom": {"N3–Si92": 3.54, "Si130–O215": 2.61}, "largest_move_of_a_host_atom_angstrom": {"within 5 Å": 0.85, "beyond": 0.92}, "hirshfeld_spins": {"C265": 0.56, "O215": 0.15, "Si92": 0.09}, "hyperfine_couplings_MHz": [{"atom": "C265", "isotope": "C-13", "isotropic": 63.2, "principal_values": [-5.3, -3.1, 198.1]}, {"atom": "O215", "isotope": "O-17", "isotropic": -19.9, "principal_values": [-69.3, 3.8, 5.7]}, {"atom": "Si130", "isotope": "Si-29", "isotropic": 47.8, "principal_values": [43.0, 49.4, 51.1]}, {"atom": "Si92", "isotope": "Si-29", "isotropic": 27.8, "principal_values": [23.4, 28.1, 32.0]}], "localised_orbitals": [{"eV": 1.04, "spin": "up", "filling": 1.0, "share_on_the_near_atoms": 0.96, "largest_shares": {"C265": 0.56, "O215": 0.19}}, {"eV": 4.17, "spin": "down", "filling": 0.0, "share_on_the_near_atoms": 0.97, "largest_shares": {"C265": 0.55, "O215": 0.13}}], "included_correction_for_periodic_images_eV": 0.06, "near_atoms_angstrom": {"C265": [0.3, 0.36, 0.2], "O215": [0.92, 0.64, -0.96], "Si92": [0.7, -0.9, 1.48], "Si130": [-0.88, 1.63, 0.65], "Si187": [1.43, -0.46, -2.02], "H93": [0.7, -2.27, 0.92], "O224": [0.21, -1.52, -2.19], "O198": [-2.28, 0.98, 1.17], "N37": [-0.5, -0.83, 2.69], "O216": [-0.98, 2.6, -0.66], "O260": [2.22, -0.6, 2.06], "O250": [-0.26, 2.41, 1.94], "O203": [2.63, -1.34, -1.4], "O218": [1.95, 0.42, -3.28], "O231": [3.83, 0.7, -0.38], "Si137": [3.87, -0.99, -0.44], "Si132": [0.96, 2.95, 2.85], "Si172": [-1.14, -2.31, 3.42], "N3": [-0.1, -3.49, 3.76], "Si97": [1.41, -3.96, 3.31]}}, "change of HSE06's formation energy in a cell of twice the area, eV": 0.11, "higher_forms_without_the_electronic_search": {"HSE06": [{"eV_higher": 0.04, "net_spin_moment_mu_B": 1, "new_bonds_angstrom": {"Si92–C265": 1.89, "H93–C265": 1.1, "Si130–C265": 1.82, "O215–C265": 1.42}, "broken_bonds_angstrom": {"N3–Si92": 3.51, "Si92–H93": 2.39, "Si130–O215": 2.6}}], "r²SCAN": [{"eV_higher": 0.09, "net_spin_moment_mu_B": 1, "new_bonds_angstrom": {"Si92–C265": 1.89, "H93–C265": 1.1, "Si130–C265": 1.82, "O215–C265": 1.43}, "broken_bonds_angstrom": {"N3–Si92": 3.52, "Si92–H93": 2.4, "Si130–O215": 2.6}}, {"eV_higher": 0.74, "net_spin_moment_mu_B": 1, "new_bonds_angstrom": {"Si92–O215": 1.64, "Si130–C265": 1.82, "Si187–C265": 1.85, "O215–C265": 1.38}, "broken_bonds_angstrom": {"N3–Si92": 3.3, "Si130–O215": 2.56, "Si187–O215": 2.59}}, {"eV_higher": 1.11, "net_spin_moment_mu_B": 1, "new_bonds_angstrom": {"Si92–C265": 1.86, "Si187–C265": 1.83, "O215–C265": 1.38}, "broken_bonds_angstrom": {"N3–Si92": 3.51, "Si187–O215": 2.58}}, {"eV_higher": 1.35, "net_spin_moment_mu_B": 1, "new_bonds_angstrom": {"Si92–C265": 1.86, "Si187–C265": 1.83, "O215–C265": 1.36}, "broken_bonds_angstrom": {"N3–Si92": 3.46, "Si187–O215": 2.81}}]}}, {"charge": "−2", "formation_energy_eV": {"HSE06": 9.12, "HISS": 10.25, "r²SCAN": 7.68}, "in_HSE06": {"net_spin_moment_mu_B": 0, "atoms": [{"atom": "C265", "bonds_angstrom": {"O215": 1.442, "Si130": 1.728, "Si92": 1.756}, "bond_angles_degrees": [109.9, 115.5, 129.2], "iao_charge": -0.84}, {"atom": "N3", "bonds_angstrom": {"Si172": 1.623, "Si97": 1.646}, "bond_angles_degrees": [136.3], "iao_charge": -1.18, "iao_charge_in_the_clean_stack": -1.11}, {"atom": "Si92", "bonds_angstrom": {"H93": 1.485, "O260": 1.697, "N37": 1.739, "C265": 1.756}, "bond_angles_degrees": [100.8, 104.4, 109.4, 109.8, 114.5, 117.1], "iao_charge": 1.17, "iao_charge_in_the_clean_stack": 1.37}, {"atom": "Si130", "bonds_angstrom": {"O198": 1.651, "O216": 1.664, "O250": 1.672, "C265": 1.728}, "bond_angles_degrees": [100.5, 106.3, 107.6, 113.4, 114.2, 114.6], "iao_charge": 1.6, "iao_charge_in_the_clean_stack": 1.83}, {"atom": "O215", "bonds_angstrom": {"C265": 1.442, "Si187": 1.577}, "bond_angles_degrees": [115.9], "iao_charge": -0.66, "iao_charge_in_the_clean_stack": -0.92}], "new_bonds_angstrom": {"Si92–C265": 1.76, "Si130–C265": 1.73, "O215–C265": 1.44}, "broken_bonds_angstrom": {"N3–Si92": 3.63, "Si130–O215": 2.6}, "largest_move_of_a_host_atom_angstrom": {"within 5 Å": 0.95, "beyond": 0.92}, "localised_orbitals": [{"eV": 0.94, "spin": "both", "filling": 1.0, "share_on_the_near_atoms": 0.7, "largest_shares": {"C265": 0.21, "O215": 0.16, "N3": 0.12, "H93": 0.08}}, {"eV": 3.43, "spin": "both", "filling": 1.0, "share_on_the_near_atoms": 0.97, "largest_shares": {"C265": 0.57, "O215": 0.12}}], "included_correction_for_periodic_images_eV": 0.5, "near_atoms_angstrom": {"C265": [0.26, 0.3, 0.17], "O215": [1.02, 0.72, -0.98], "Si92": [0.71, -0.83, 1.44], "Si130": [-0.84, 1.54, 0.64], "Si187": [1.41, -0.41, -2.0], "H93": [0.83, -2.26, 1.06], "O224": [0.21, -1.5, -2.23], "O198": [-2.3, 1.0, 1.19], "O216": [-0.98, 2.6, -0.64], "N37": [-0.5, -0.82, 2.69], "O260": [2.24, -0.55, 2.13], "O250": [-0.33, 2.45, 1.95], "O203": [2.62, -1.33, -1.45], "O218": [1.96, 0.4, -3.33], "O231": [3.85, 0.7, -0.4], "Si137": [3.84, -0.98, -0.46], "Si132": [0.93, 2.94, 2.82], "Si172": [-1.13, -2.29, 3.4], "N3": [-0.1, -3.49, 3.78], "Si97": [1.41, -3.95, 3.3]}}, "change of HSE06's formation energy in a cell of twice the area, eV": 0.14, "higher_forms_without_the_electronic_search": {"HSE06": [{"eV_higher": 0.18, "net_spin_moment_mu_B": 0, "new_bonds_angstrom": {"Si92–C265": 1.86, "Si130–C265": 1.83, "Si187–C265": 1.82, "O215–C265": 1.48}, "broken_bonds_angstrom": {"N3–Si92": 3.61, "Si187–O215": 2.77}}], "r²SCAN": [{"eV_higher": 0.13, "net_spin_moment_mu_B": 0, "new_bonds_angstrom": {"Si92–C265": 1.86, "Si130–C265": 1.83, "Si187–C265": 1.82, "O215–C265": 1.5}, "broken_bonds_angstrom": {"N3–Si92": 3.63, "Si187–O215": 2.78}}, {"eV_higher": 0.17, "net_spin_moment_mu_B": 0, "new_bonds_angstrom": {"Si92–C265": 1.83, "Si130–C265": 1.77, "Si187–C265": 1.9, "O215–C265": 1.54}, "broken_bonds_angstrom": {"N3–Si92": 3.63, "Si130–O215": 2.55}}, {"eV_higher": 0.3, "net_spin_moment_mu_B": 0, "new_bonds_angstrom": {"Si92–C265": 1.95, "H93–C265": 1.1, "Si130–C265": 1.8, "O215–C265": 1.45}, "broken_bonds_angstrom": {"N3–Si92": 3.46, "Si92–H93": 2.41, "Si130–O215": 2.59}}]}}], "charges_tried_and_not_held": {"r²SCAN": {"+4": "a hole lay in the stack's own filled states, wholly or in part", "+3": "a hole lay in the stack's own filled states, wholly or in part"}}, "agreement_of_the_functionals": {"formation_energies_of_one_sign": "5 of 5"}, "run_times": ["r²SCAN relaxation in our DFT code (264 atoms): 37 s on 16 vCPUs (AMD EPYC).", "search of the defect's forms with the learned potential PET-MAD, 2 runs (265 atoms): 567 to 647 s each on 16 vCPUs (AMD EPYC).", "r²SCAN single point with a search for lower states in our DFT code (264 atoms): 89 s on 16 vCPUs (AMD EPYC).", "r²SCAN rough single points on the proposed forms in our DFT code, 7 runs (265 atoms): 71 to 142 s each on 16 vCPUs (AMD EPYC 9755, Intel Xeon 6975P-C).", "r²SCAN relaxation in our DFT code, 45 runs (264 to 265 atoms): 11 to 34 s each on one H100.", "relaxations with a learned potential, and not DFT, 10 runs (265 atoms): 9 to 24 s each on one shared H100.", "r²SCAN single point with a search for lower states in our DFT code, 8 runs (265 atoms): 11 to 16 s each on one H100.", "HSE06 relaxation in our DFT code (264 atoms): 22 s on one H200.", "HSE06 single point with a search for lower states in our DFT code (264 atoms): 29 s on one H200.", "HSE06 relaxation in our DFT code, 14 runs (265 to 529 atoms): 15 to 60 s each on one H100.", "HSE06 single point with a search for lower states in our DFT code, 11 runs (265 atoms): 28 to 165 s each on one H100.", "HISS single point with a search for lower states in our DFT code, 5 runs (265 atoms): 43 to 50 s each on one H100.", "HISS single point with a search for lower states in our DFT code (264 atoms): 62 s on one H200.", "TASK single point with a search for lower states in our DFT code, 4 runs (265 atoms): 12 to 17 s each on one H100.", "TASK single point with a search for lower states in our DFT code, 2 runs (264 to 265 atoms): 92 to 288 s each on 16 vCPUs (AMD EPYC, AMD EPYC 9755).", "HSE06 relaxation in our DFT code (528 atoms): 490 s on 60 vCPUs (Intel Xeon)."]}